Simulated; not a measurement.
{"formula": "CsSrBiBr6", "space_group": "P312", "property": "electric field gradients and quadrupole couplings", "method": {"name": "r²SCAN+rVV10", "program": "dft", "known_error": "In our tests on 74 crystals, 83 quadrupole couplings of various elements lay typically 10% from the measured ones, and within 25% four times in five, though small ones can be far off."}, "notes": ["The gradients are for atoms at rest. Vzz is the tensor's principal value of largest size. A coupling is the size of eQVzz/h, for the isotope's tabulated quadrupole moment Q (Stone, IAEA, INDC(NDS)-0833, 2021, and for Bi arXiv:2503.19488). The gradients are calculated with harder PAW data than usual, which can change the gradients at elements other than Bi by about a tenth.", "Spin–orbit coupling is left out, which can move the gradients at and beside Bi. In our tests it moved some heavy elements' by next to nothing, and Bi's in Bi₂Se₃ by over half.", "The remaining notes are on the crystal's structure and ground state.", "Without spin–orbit coupling, the gap in r²SCAN+rVV10 of a compound of Pb, Bi or Po can be far wider than the real one, as it is in PbTe and Bi₂Te₃.", "With spin–orbit coupling a gap in r²SCAN+rVV10 is usually too narrow, so it needn't be nearer the real one than the gap without."], "structure": {"cell": {"a": 7.73, "c": 7.378}, "sites": [["Cs", "1a", 0, 0, 0], ["Sr", "1d", "1/3", "2/3", 0.5], ["Bi", "1f", "2/3", "1/3", 0.5], ["Br", "6l", 0.3896, 0.0161, 0.7309]], "relaxed_in": "r²SCAN+rVV10", "starting_structure": "a calculated one from the Alexandria database"}, "values": {"sites": {"Cs": {"Vzz_1e21_V_per_m2": 0.017, "asymmetry": 0.0, "isotope": "133Cs", "quadrupole_coupling_size_MHz": 0.0014, "highest_NQR_line_MHz": 0.0003}, "Sr": {"Vzz_1e21_V_per_m2": 0.91, "asymmetry": 0.0, "isotope": "87Sr", "quadrupole_coupling_size_MHz": 6.71, "highest_NQR_line_MHz": 1.12}, "Bi": {"Vzz_1e21_V_per_m2": -1.58, "asymmetry": 0.0, "Vzz_axis": "along c", "isotope": "209Bi", "quadrupole_coupling_size_MHz": 16.1, "highest_NQR_line_MHz": 2.68}, "Br": {"Vzz_1e21_V_per_m2": 20.1, "asymmetry": 0.28, "isotope": "79Br", "quadrupole_coupling_size_MHz": 150, "highest_NQR_line_MHz": 75.8}}}, "ground_state": {"method": "r²SCAN+rVV10", "program": "dft", "energy_above_hull_meV_per_atom": 56, "magnetic_order": "none"}, "notes_on_the_results": {"notes": ["By Löwdin's projections, Bi's p orbital along the axis of Vzz holds 0.66 electrons, and the two across it 0.65 each on average. These counts move charge from anions to cations, so they compare only between sites with like neighbours, and to about 0.03 electron. In our tests an imbalance of under 0.2 electron followed the gradient poorly."]}, "run_times": {"this_property": ["r²SCAN+rVV10 single point with electric field gradients (9 atoms, 5×5×5 k-mesh, 800 eV cutoff): 3.2 min on 4 vCPUs (Intel Xeon).", "r²SCAN+rVV10 single point (9 atoms, 5×5×5 k-mesh): 40 s on 4 vCPUs (Intel Xeon).", "Together these used 15 vCPU-minutes."]}}